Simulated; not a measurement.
{"formula": "NiCoS4", "space_group": "P2/m", "property": "one free layer's structure and bands, and the energy to peel it off the crystal", "method": {"name": "r²SCAN+rVV10", "program": "dft", "known_error": "Layers with moments or a Hubbard U are all but untested against measurement, and in our tests of r²SCAN+rVV10 on others its exfoliation energies lay within the wide scatter of measurements for three crystals and 35% under the one measurement for a fourth, and of gapless layers only graphene has been compared, whose work function it put 0.3 eV too low."}, "notes": ["Energies are for each Å² that the layer has in the crystal.", "The layer's values leave out spin–orbit coupling.", "r²SCAN can give a metal moments that the real one lacks, so the layer's may be false, and so may the bands that it has with them.", "The shortest contact between the crystal's layers is S–S.", "The layer was relaxed with about 14 Å of vacuum between its images, keeping its symmetry, and wasn't tested for distortions or unstable vibrations. Its cell is converged to about 0.3% by its stress, with any steps made between relaxations in fixed cells.", "The space group and the ground state are the bulk crystal's, as are the sizes of the errors in the later notes, though their warnings about the method hold for the layer too."], "caution": "Some of these results are doubtful; see the notes after them.", "structure": {"free_layer": {"layer_group_in_its_standard_setting": "p2/m11", "cell": {"a": 3.234, "b": 5.555, "gamma": 90.0}, "columns": ["element", "x", "y", "height_Å", "moment_within_its_sphere_μB"], "atoms": [["Ni", 0.0, 0.0, 0.0, -0.04], ["Co", 0.5, 0.5, 0.0, 0.25], ["S", 0.0, 0.3368, -1.254, 0.03], ["S", 0.5, 0.8331, -1.237, 0.03], ["S", 0.5, 0.1669, 1.237, 0.03], ["S", 0.0, 0.6632, 1.254, 0.03]], "relaxed_in": "r²SCAN+rVV10"}, "bulk_crystal": {"cell": {"a": 4.69, "b": 3.342, "c": 5.782, "beta": 91.07}, "sites": [["Ni", "1a", 0, 0, 0], ["Co", "1f", 0, 0.5, 0.5], ["S", "2m", 0.2463, 0, 0.3425], ["S", "2n", 0.2392, 0.5, 0.8342]], "relaxed_in": "r²SCAN+rVV10", "starting_structure": "a guess, made by putting other elements into another crystal's structure, and relaxing or resizing it with learned potentials"}}, "values": {"exfoliation_energy_meV_per_Å2": 40.7, "exfoliation_energy_meV_per_atom": 131, "exfoliation_energy_without_relaxing_the_layer_meV_per_Å2": 49.6, "layer_band_gap_eV": 0.0, "layer_states_at_fermi_level_per_eV_per_atom": 0.49, "layer_work_function_eV": 6.2, "layer_magnetic_order": "ferromagnetic", "layer_net_moment_μB_per_formula_unit": 0.36, "layer_thickness_between_outermost_nuclei_Å": 2.51, "layer_strain_when_freed_percent": {"least": -3.9, "greatest": -3.2}, "layer_spacing_in_the_crystal_Å": 4.69, "shortest_contact_between_layers_Å": 2.97}, "ground_state": {"method": "r²SCAN+rVV10", "program": "dft", "energy_above_hull_meV_per_atom": 97, "magnetic_order": "none"}, "notes_on_the_results": {"notes": ["Unlike the crystal, the free layer has moments, from a start with parallel spins, which alone was tried.", "The remaining notes are on the crystal's structure and ground state.", "Another structure of this formula, one from the Materials Project in space group P2_1/c, lies 90 meV per atom below the crystal."]}, "run_times": {"this_property": ["r²SCAN+rVV10 single point, 11 runs (6 atoms): from 13 s (170 k-points, spin-polarised, cell with vacuum) to 28 s (2,380 k-points) on 16 vCPUs (AMD EPYC), summing to 3.5 min.", "r²SCAN+rVV10 single point (6 atoms, 170 k-points, cell with vacuum): 19 s on 4 vCPUs (AMD EPYC).", "r²SCAN+rVV10 relaxation in a fixed cell, 6 runs (6 atoms, 170 k-points, spin-polarised, cell with vacuum): from 16 s (4 steps) to 25 s (7 steps) on 16 vCPUs (AMD EPYC), summing to 1.9 min.", "r²SCAN+rVV10 single point with band energies (6 atoms, 170 k-points, bands at 196 k-points, spin-polarised, cell with vacuum): 17 s on 16 vCPUs (AMD EPYC).", "Together these used 91 vCPU-minutes."]}}